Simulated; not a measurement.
{"formula": "NaSr2IO6", "space_group": "P2_1/c", "property": "Seebeck coefficient against doping and temperature", "of": {"carriers": "electrons"}, "method": {"name": "Boltzmann equation at a constant relaxation time, on r²SCAN's bands with spin–orbit coupling", "program": "The DFT code and BoltzTraP2 26.3.1", "known_error": "In our only tests with gaps over 1 eV in r²SCAN, on three oxides and TiCoSb, whose gaps reach 2.2 eV, it fell short of all 14 measured coefficients, typically by a third. Our checks add no k-points between the lines that a note describes, so a value can occasionally be off by several times what they show, above all where many bands cross near an edge, as in a supercell."}, "notes": ["Each mass is that of one parabolic band with as many electrons and the same conductivity or Seebeck coefficient.", "The values without an axis are for grains of all orientations side by side. In so low a symmetry the axes are the conductivity's principal ones, which are found anew at each doping and temperature.", "While one sign of carrier conducts, the coefficient depends on how the relaxation time changes with energy, and not on its length. The second set of values has scattering in proportion to the density of states, which in doped crystals missed measurements by more, nearly always falling short, and sometimes had the wrong sign.", "The highest power factor is sought among the dopings of 10¹⁷ to 10²¹ per cm³ that give the coefficient the carriers' own sign, and leave the Fermi level within 0.5 eV of the gap.", "Doping only moves the Fermi level in the static crystal's bands, which is crude at 10²¹ per cm³. Phonon drag and polarons are left out, and whether the crystal can be so doped or so heated isn't calculated.", "The remaining notes are on the crystal's structure and ground state.", "The gap in r²SCAN is typically 20 to 30% too narrow, by our tests."], "structure": {"cell": {"a": 5.753, "b": 5.814, "c": 9.958, "beta": 125.25}, "sites": [["Na", "2a", 0, 0, 0], ["Sr", "4e", 0.2567, 0.0376, 0.7492], ["I", "2d", 0.5, 0, 0.5], ["O", "4e", 0.203, 0.0211, 0.2752], ["O", "4e", 0.274, 0.6891, 0.0348], ["O", "4e", 0.3568, 0.2386, 0.0413]], "relaxed_in": "r²SCAN", "starting_structure": "a calculated one from the Materials Project"}, "values": {"net_doping_per_cm3": [1e+18, 1e+19, 1e+20, 1e+21], "seebeck_coefficient_microvolt_per_K": {"300 K": [-434, -241, -86, -21], "600 K": [-526, -330, -150, -42], "900 K": [-582, -384, -197, -62]}, "seebeck_coefficient_with_scattering_by_density_of_states_microvolt_per_K": {"300 K": [-386, -196, -53, 0], "600 K": [-473, -278, -103, -3], "900 K": [-524, -327, -141, -9]}, "seebeck_coefficient_by_axis_microvolt_per_K": {"best conducting": {"300 K": [-435, -242, -86, -22], "600 K": [-527, -331, -151, -44], "900 K": [-583, -386, -198, -65]}, "second": {"300 K": [-434, -241, -86, -21], "600 K": [-526, -330, -150, -42], "900 K": [-581, -384, -196, -61]}, "third": {"300 K": [-434, -241, -85, -20], "600 K": [-526, -329, -149, -40], "900 K": [-580, -383, -195, -59]}}, "conductivity_over_relaxation_time_1e18_per_ohm_m_s": {"300 K": [0.043, 0.43, 4.0, 27], "600 K": [0.04, 0.4, 3.8, 26], "900 K": [0.037, 0.37, 3.5, 25]}, "conductivity_over_relaxation_time_by_axis_1e18_per_ohm_m_s": {"best conducting": {"300 K": [0.047, 0.47, 4.4, 30], "600 K": [0.044, 0.44, 4.2, 30], "900 K": [0.041, 0.41, 3.9, 28]}, "second": {"300 K": [0.042, 0.42, 3.9, 26], "600 K": [0.039, 0.39, 3.7, 26], "900 K": [0.036, 0.36, 3.5, 24]}, "third": {"300 K": [0.04, 0.39, 3.6, 24], "600 K": [0.037, 0.36, 3.4, 23], "900 K": [0.034, 0.34, 3.2, 22]}}, "fermi_level_above_the_conduction_band_bottom_eV": {"300 K": [-0.06, 0.0, 0.11, 0.45], "600 K": [-0.19, -0.06, 0.09, 0.44], "900 K": [-0.33, -0.15, 0.06, 0.43]}, "conductivity_mass_in_electron_masses": {"300 K": [0.66, 0.66, 0.71, 1.1], "600 K": [0.7, 0.71, 0.75, 1.1], "900 K": [0.76, 0.76, 0.8, 1.1]}, "seebeck_mass_in_electron_masses": {"300 K": [0.63, 0.63, 0.65, 0.69], "600 K": [0.65, 0.65, 0.66, 0.71], "900 K": [0.66, 0.66, 0.67, 0.7]}, "highest_power_factor_over_relaxation_time_1e10_W_per_m_K2_s": {"300 K": 3.2, "600 K": 8.5, "900 K": 15}, "doping_at_that_power_factor_per_cm3": {"300 K": 4e+19, "600 K": 1e+20, "900 K": 2e+20}, "seebeck_coefficient_at_that_power_factor_microvolt_per_K": {"300 K": -134, "600 K": -140, "900 K": -145}, "gap_of_these_bands_eV": 3.6}, "ground_state": {"method": "r²SCAN", "program": "dft", "energy_above_hull_meV_per_atom": 0, "magnetic_order": "none"}, "notes_on_the_results": {"notes": ["The bands have a gap of 3.60 eV, against a gap of 3.59 eV without spin–orbit coupling.", "Within 0.3 eV of their bottom, the conduction bands have minima at Γ (one valley).", "The sums count the calculated bands' states within 1.2 eV of the band edges, with BoltzTraP2's limit on the Fermi function's argument (fd._FD_XMAX) set to 60. For the second set, our script finds the mean squared velocity at each energy in bins of 0.005 meV, on up to eight randomly shifted k-meshes.", "BoltzTraP2 interpolated the bands from 495 k-points that symmetry leaves distinct, and misses further points near the edges by about 1 meV. The crystal's lattice planes lie up to 8.1 Å apart, so each k-point near a band edge was put on a line of 12 across the zone, at right angles to those planes. As a check, the sums were repeated with lines of half as many, and with a Fourier series that is smoother from one line to the next, each time with other random shifts. That changes the given tables of Seebeck coefficients and conductivities by 4% or less, with a coefficient's size taken as at least 86 μV/K and at most 500.", "The remaining notes are on the crystal's structure and ground state.", "An estimate puts this formula's other structure higher. It rests on a stored DFT result in the DFT code's r²SCAN+rVV10, shifted by a fit to the scale of the DFT code's r²SCAN. Only the shift depends on a structure that a learned potential relaxed."]}, "run_times": {"this_property": ["r²SCAN+SOC single point with band energies, 3 runs (20 atoms, 36 k-points): from 23 s (bands at 35 k-points) to 45 s (bands at 95 k-points) on 16 vCPUs (AMD EPYC), summing to 94 s.", "r²SCAN+SOC single point with band energies, 2 runs (20 atoms, 36 k-points): 73 s (bands at 182 k-points) and 1.7 min (bands at 181 k-points) on 16 vCPUs (Intel Xeon).", "BoltzTraP2, band interpolation and Boltzmann transport, 3 runs (20 atoms, 16 bands): from 21 s (312 irreducible k-points) to 27 s (495 irreducible k-points) on 4 vCPUs (AMD EPYC), summing to 73 s.", "BoltzTraP2, band interpolation and search for valleys (20 atoms, 16 bands, 138 irreducible k-points): 2 s on 4 vCPUs (Intel Xeon).", "Together these used 77 vCPU-minutes."]}}